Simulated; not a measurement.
{"formula": "Ni7(TeO3)6Cl2", "space_group": "R-3", "property": "magnetic ordering temperature, exchange couplings and magnons", "method": {"name": "r²SCAN+U (U = 2.4 eV on Ni) fit to collinear orders' energies, with a classical Monte Carlo", "program": "The DFT code and UppASD 6.0.2", "known_error": "On oxides and fluorides with a U it was mostly too low, and came within a quarter of the measured ordering temperature for 7 of 9 in our first test but only 1 of 11 in a second, where it gave 0.1 to 2 times the measured one, and it was far too high for a ferromagnetic iodide."}, "notes": ["The couplings are from the energies of collinear orders, with the relaxed crystal held. 20 runs were made, in cells of up to 66 atoms. The k-meshes have 8 to 27 points.", "The magnons are from linear spin-wave theory without anisotropy.", "The Curie–Weiss temperature is much rougher than an ordering temperature, and can have the wrong sign where couplings compete.", "A coupling's neighbours are the number of such pairs that an atom of its first site has, on average.", "With the same couplings, quantum spins S would have mean-field and Curie–Weiss temperatures (S + 1)/S times as large as these classical ones.", "With a U the couplings and magnons may still be too strong. Classical spins order too low, which can hide that in the temperature.", "An element's sites are numbered as they come in the structure.", "The values leave out spin–orbit coupling.", "The remaining notes are on the crystal's structure and ground state.", "In our tests on oxides of divalent Mn or Ni, the gap in r²SCAN with a U was mostly too narrow, by up to 1.8 eV.", "r²SCAN+U can choose the wrong magnetic order, or give one to a crystal that really has none."], "caution": "Some of these results are doubtful; see the notes after them.", "structure": {"cell": {"a": 11.199, "c": 13.491}, "sites": [["Ni", "3a", 0, 0, 0], ["Ni", "18f", 0.0572, 0.1919, 0.8238], ["Te", "18f", 0.0256, 0.5651, 0.269], ["Cl", "6c", 0, 0, 0.2932], ["O", "18f", 0.0094, 0.5693, 0.408], ["O", "18f", 0.0198, 0.6139, 0.9139], ["O", "18f", 0.0488, 0.164, 0.0955]], "relaxed_in": "r²SCAN+U (U = 2.4 eV on Ni)", "starting_structure": "a measured one from the Crystallography Open Database"}, "values": {"neel_temperature_K": 15, "mean_field_temperature_K": 22, "curie_weiss_temperature_K": 3.1, "model_keeps_the_order": true, "magnon_bandwidth_meV": 8.9, "fastest_magnon_speed_km_per_s": 1.8, "slowest_magnon_speed_km_per_s": 1.4, "mean_spins_with_what_they_induce_μB": {"Ni1": 2.0, "Ni2": 2.0}, "chief_couplings": [{"pair": "Ni2–Ni2", "distance_Å": 2.89, "neighbours": 1, "spins": "opposed", "J_meV": 0.89}, {"pair": "Ni2–Ni2", "distance_Å": 3.31, "neighbours": 2, "spins": "parallel", "J_meV": 0.7}, {"pair": "Ni2–Ni2", "distance_Å": 5.12, "neighbours": 2, "spins": "parallel", "J_meV": 0.15}, {"pair": "Ni2–Ni2", "distance_Å": 5.35, "neighbours": 2, "spins": "opposed", "J_meV": 0.19}, {"pair": "Ni2–Ni2", "distance_Å": 5.66, "neighbours": 2, "spins": "opposed", "J_meV": -1.2}, {"pair": "Ni2–Ni2", "distance_Å": 6.1, "neighbours": 1, "spins": "parallel", "J_meV": -0.24}, {"pair": "Ni2–Ni2", "distance_Å": 6.19, "neighbours": 2, "spins": "opposed", "J_meV": -0.34}, {"pair": "Ni2–Ni2", "distance_Å": 6.27, "neighbours": 2, "spins": "parallel", "J_meV": 0.12}, {"pair": "Ni2–Ni2", "distance_Å": 6.46, "neighbours": 2, "spins": "opposed", "J_meV": -0.18}, {"pair": "Ni1–Ni2", "distance_Å": 3.05, "neighbours": 6, "spins": "parallel", "J_meV": 1.0}, {"pair": "Ni1–Ni2", "distance_Å": 5.09, "neighbours": 6, "spins": "opposed", "J_meV": -0.29}]}, "ground_state": {"method": "r²SCAN+U", "program": "dft", "energy_above_hull_meV_per_atom": 0, "magnetic_order": "antiferromagnetic"}, "notes_on_the_results": {"notes": ["They are fitted to E = −Σ J e·e over pairs of unit vectors, so a positive J favours parallel spins. There are 12 couplings, out to 6.5 Å, which take in those of longer bonds. Of the couplings, 1 is too small to tell from none, and taken as none. The fit misses the energies by 0.05 meV per spin, where those energies span 4.8 meV per spin. So large a misfit could hide weak couplings that matter, so the results are rough.", "All of one atom's couplings add up to: Ni1 +7.75, Ni2 +5.16 meV. In such a sum each counts as positive where it favours this order. In the model, parallel spins lie 2.4 meV per spin above this order, with the structure held.", "In the model this order is stable against every small turn, so no spiral, canting or other order lies lower."]}, "run_times": {"this_property": ["r²SCAN+U single point, 20 runs (spin-polarised): from 12 s (33 atoms, 3×3×3 k-mesh) to 36 s (66 atoms, 2×2×2 k-mesh) on 16 vCPUs (AMD EPYC), summing to 7.6 min.", "UppASD, classical Heisenberg Monte Carlo temperature scan with the model's ground state and spin waves (14 spins and 120 couplings per cell, supercells of some thousands of spins): 22 s on 16 vCPUs (AMD EPYC).", "Together these used 2.1 vCPU-hours."]}}